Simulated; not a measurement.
{"series": "On CuCl₂(001), one Cu atom takes one OCH₃ after another", "what_changes": "their number", "about": "These values are gathered from the members' own records, and the series may have further members that aren't given here. A pair of members is compared in the methods that have both. The methods disagree on it if two put it in opposite orders, each by more than any stated margin, and it's otherwise too close to tell if one is within that margin. Signs are counted likewise. A percentage is null where the mean size is within the margin. Agreement between methods doesn't show that they're right.", "quantities": [{"quantity": "the energy to take up the last ligand from its acid, in eV", "methods_and_checks": ["A model of a step in thermal atomic layer etching. Materials and reagents are varied systematically, so this pair needn't be a known or workable etch. Each value is the energy of its equation's right side less the left, so a large positive one is a very unfavourable step. What isn't in square brackets is a gas. Each gas is the one written molecule, though some would condense or form dimers, as those of Al and Ga do strongly. Plane-wave PAW DFT, with no zero-point terms. Learned potentials proposed the structures, r²SCAN+rVV10 converged them, and any other method is a single point on those. RPBE has no dispersion term, so can put a state that dispersion binds, as it does a large adsorbed molecule, far too high. This sort missed our check against the temperatures at which chlorosilanes and TiCl₄ begin to etch fluoride powders, which tests only an order. Over 17 cases, the energy of an atom's whole removal from one flat face in r²SCAN+rVV10 put 28 of 38 like pairs (74%) in the measured order, where the mark was 75% and chance gives 50%. Those cases rest on seven slabs, and no other ligand or sort of surface was tested. With two or more ligands on the atom, one search alone can miss a far lower form. "], "members": [{"member": "1", "note": "[surface] + CH₃OH → [Cu with 1 OCH₃] + HCl. HSE06-D3(BJ), RPBE and rev-vdW-DF2 are less sure here.", "r²SCAN+rVV10": 0.27, "HSE06-D3(BJ)": 0.4, "rev-vdW-DF2": 0.25, "RPBE": 0.44}, {"member": "2", "note": "[Cu with 1 OCH₃] + CH₃OH → [Cu with 2 OCH₃] + HCl. With 2 OCH₃, 1 OCH₃ lies under the surface, and no way there was calculated. So that state's energy isn't that of binding on top. HSE06-D3(BJ), RPBE and rev-vdW-DF2 are less sure here.", "r²SCAN+rVV10": 0.48, "HSE06-D3(BJ)": 0.67, "rev-vdW-DF2": 0.46, "RPBE": 0.44}], "agreement": {"margin": 0.03, "all methods but RPBE": {"on_each_member's_sign": {"agree": 2, "disagree": 0}, "on_each_pair's_order": {"agree": 1, "disagree": 0}}, "all methods": {"on_each_member's_sign": {"agree": 2, "disagree": 0}, "on_each_pair's_order": {"agree": 0, "disagree": 0, "too_close_to_tell": 1}}, "HSE06-D3(BJ) against r²SCAN+rVV10": {"on_each_member's_sign": {"agree": 2, "disagree": 0}, "on_each_pair's_order": {"agree": 1, "disagree": 0}, "mean_difference": 0.16, "mean_absolute_difference_as_percent_of_the_mean_size": 42.7, "mean_absolute_difference_in_changes_between_members_as_percent_of_their_mean_size": 28.6}, "rev-vdW-DF2 against r²SCAN+rVV10": {"on_each_member's_sign": {"agree": 2, "disagree": 0}, "on_each_pair's_order": {"agree": 1, "disagree": 0}, "mean_difference": -0.02, "mean_absolute_difference_as_percent_of_the_mean_size": 5.3, "mean_absolute_difference_in_changes_between_members_as_percent_of_their_mean_size": 0.0}, "RPBE against r²SCAN+rVV10": {"on_each_member's_sign": {"agree": 2, "disagree": 0}, "on_each_pair's_order": {"agree": 0, "disagree": 0, "too_close_to_tell": 1}, "mean_difference": 0.065, "mean_absolute_difference_as_percent_of_the_mean_size": 28.0, "mean_absolute_difference_in_changes_between_members_as_percent_of_their_mean_size": 100.0}}}, {"quantity": "the energy for the atom to leave with its ligands, in eV", "methods_and_checks": ["A model of a step in thermal atomic layer etching. Materials and reagents are varied systematically, so this pair needn't be a known or workable etch. Each value is the energy of its equation's right side less the left, so a large positive one is a very unfavourable step. What isn't in square brackets is a gas. Each gas is the one written molecule, though some would condense or form dimers, as those of Al and Ga do strongly. Plane-wave PAW DFT, with no zero-point terms. Learned potentials proposed the structures, r²SCAN+rVV10 converged them, and any other method is a single point on those. RPBE has no dispersion term, so can put a state that dispersion binds, as it does a large adsorbed molecule, far too high. This sort missed our check against the temperatures at which chlorosilanes and TiCl₄ begin to etch fluoride powders, which tests only an order. Over 17 cases, the energy of an atom's whole removal from one flat face in r²SCAN+rVV10 put 28 of 38 like pairs (74%) in the measured order, where the mark was 75% and chance gives 50%. Those cases rest on seven slabs, and no other ligand or sort of surface was tested. With two or more ligands on the atom, one search alone can miss a far lower form. "], "members": [{"member": "1", "note": "[Cu with 1 OCH₃] → [vacancy] + CuCl(OCH₃). HSE06-D3(BJ), RPBE and rev-vdW-DF2 are less sure here.", "r²SCAN+rVV10": 3.83, "HSE06-D3(BJ)": 3.97, "rev-vdW-DF2": 3.03, "RPBE": 1.35}, {"member": "2", "note": "[Cu with 2 OCH₃] → [vacancy] + Cu(OCH₃)₂. With 2 OCH₃, 1 OCH₃ lies under the surface, and no way there was calculated. So that state's energy isn't that of binding on top. HSE06-D3(BJ), RPBE and rev-vdW-DF2 are less sure here.", "r²SCAN+rVV10": 4.17, "HSE06-D3(BJ)": 4.22, "rev-vdW-DF2": 3.29, "RPBE": 1.71}], "agreement": {"margin": 0.03, "all methods but RPBE": {"on_each_member's_sign": {"agree": 2, "disagree": 0}, "on_each_pair's_order": {"agree": 1, "disagree": 0}}, "all methods": {"on_each_member's_sign": {"agree": 2, "disagree": 0}, "on_each_pair's_order": {"agree": 1, "disagree": 0}}, "HSE06-D3(BJ) against r²SCAN+rVV10": {"on_each_member's_sign": {"agree": 2, "disagree": 0}, "on_each_pair's_order": {"agree": 1, "disagree": 0}, "mean_difference": 0.095, "mean_absolute_difference_as_percent_of_the_mean_size": 2.4, "mean_absolute_difference_in_changes_between_members_as_percent_of_their_mean_size": 26.5}, "rev-vdW-DF2 against r²SCAN+rVV10": {"on_each_member's_sign": {"agree": 2, "disagree": 0}, "on_each_pair's_order": {"agree": 1, "disagree": 0}, "mean_difference": -0.84, "mean_absolute_difference_as_percent_of_the_mean_size": 21.0, "mean_absolute_difference_in_changes_between_members_as_percent_of_their_mean_size": 23.5}, "RPBE against r²SCAN+rVV10": {"on_each_member's_sign": {"agree": 2, "disagree": 0}, "on_each_pair's_order": {"agree": 1, "disagree": 0}, "mean_difference": -2.47, "mean_absolute_difference_as_percent_of_the_mean_size": 61.7, "mean_absolute_difference_in_changes_between_members_as_percent_of_their_mean_size": 5.9}}}, {"quantity": "the energy of the whole removal from this site, in eV", "methods_and_checks": ["A model of a step in thermal atomic layer etching. Materials and reagents are varied systematically, so this pair needn't be a known or workable etch. Each value is the energy of its equation's right side less the left, so a large positive one is a very unfavourable step. What isn't in square brackets is a gas. Each gas is the one written molecule, though some would condense or form dimers, as those of Al and Ga do strongly. Plane-wave PAW DFT, with no zero-point terms. Learned potentials proposed the structures, r²SCAN+rVV10 converged them, and any other method is a single point on those. RPBE has no dispersion term, so can put a state that dispersion binds, as it does a large adsorbed molecule, far too high. This sort missed our check against the temperatures at which chlorosilanes and TiCl₄ begin to etch fluoride powders, which tests only an order. Over 17 cases, the energy of an atom's whole removal from one flat face in r²SCAN+rVV10 put 28 of 38 like pairs (74%) in the measured order, where the mark was 75% and chance gives 50%. Those cases rest on seven slabs, and no other ligand or sort of surface was tested. With two or more ligands on the atom, one search alone can miss a far lower form. "], "members": [{"member": "1", "note": "[surface] + CH₃OH → [vacancy] + CuCl(OCH₃) + HCl. HSE06-D3(BJ), RPBE and rev-vdW-DF2 are less sure here.", "r²SCAN+rVV10": 4.11, "HSE06-D3(BJ)": 4.37, "rev-vdW-DF2": 3.28, "RPBE": 1.8}, {"member": "2", "note": "[surface] + 2 CH₃OH → [vacancy] + Cu(OCH₃)₂ + 2 HCl. HSE06-D3(BJ), RPBE and rev-vdW-DF2 are less sure here.", "r²SCAN+rVV10": 4.92, "HSE06-D3(BJ)": 5.3, "rev-vdW-DF2": 4.0, "RPBE": 2.59}], "agreement": {"margin": 0.03, "all methods but RPBE": {"on_each_member's_sign": {"agree": 2, "disagree": 0}, "on_each_pair's_order": {"agree": 1, "disagree": 0}}, "all methods": {"on_each_member's_sign": {"agree": 2, "disagree": 0}, "on_each_pair's_order": {"agree": 1, "disagree": 0}}, "HSE06-D3(BJ) against r²SCAN+rVV10": {"on_each_member's_sign": {"agree": 2, "disagree": 0}, "on_each_pair's_order": {"agree": 1, "disagree": 0}, "mean_difference": 0.32, "mean_absolute_difference_as_percent_of_the_mean_size": 7.1, "mean_absolute_difference_in_changes_between_members_as_percent_of_their_mean_size": 14.8}, "rev-vdW-DF2 against r²SCAN+rVV10": {"on_each_member's_sign": {"agree": 2, "disagree": 0}, "on_each_pair's_order": {"agree": 1, "disagree": 0}, "mean_difference": -0.875, "mean_absolute_difference_as_percent_of_the_mean_size": 19.4, "mean_absolute_difference_in_changes_between_members_as_percent_of_their_mean_size": 11.1}, "RPBE against r²SCAN+rVV10": {"on_each_member's_sign": {"agree": 2, "disagree": 0}, "on_each_pair's_order": {"agree": 1, "disagree": 0}, "mean_difference": -2.32, "mean_absolute_difference_as_percent_of_the_mean_size": 51.4, "mean_absolute_difference_in_changes_between_members_as_percent_of_their_mean_size": 2.5}}}, {"quantity": "the energy of the whole removal from the bulk crystal, in eV", "methods_and_checks": ["A model of a step in thermal atomic layer etching. Materials and reagents are varied systematically, so this pair needn't be a known or workable etch. Each value is the energy of its equation's right side less the left, so a large positive one is a very unfavourable step. What isn't in square brackets is a gas. Each gas is the one written molecule, though some would condense or form dimers, as those of Al and Ga do strongly. Plane-wave PAW DFT, with no zero-point terms. Learned potentials proposed the structures, r²SCAN+rVV10 converged them, and any other method is a single point on those. RPBE has no dispersion term, so can put a state that dispersion binds, as it does a large adsorbed molecule, far too high. This sort missed our check against the temperatures at which chlorosilanes and TiCl₄ begin to etch fluoride powders, which tests only an order. Over 17 cases, the energy of an atom's whole removal from one flat face in r²SCAN+rVV10 put 28 of 38 like pairs (74%) in the measured order, where the mark was 75% and chance gives 50%. Those cases rest on seven slabs, and no other ligand or sort of surface was tested. With two or more ligands on the atom, one search alone can miss a far lower form. "], "members": [{"member": "1", "note": "[Cu's share of the crystal] + CH₃OH → CuCl(OCH₃) + HCl.", "r²SCAN+rVV10": 2.55, "HSE06-D3(BJ)": 2.77, "rev-vdW-DF2": 2.05, "RPBE": 1.07}, {"member": "2", "note": "[Cu's share of the crystal] + 2 CH₃OH → Cu(OCH₃)₂ + 2 HCl.", "r²SCAN+rVV10": 3.37, "HSE06-D3(BJ)": 3.7, "rev-vdW-DF2": 2.78, "RPBE": 1.87}], "agreement": {"margin": 0.03, "all methods but RPBE": {"on_each_member's_sign": {"agree": 2, "disagree": 0}, "on_each_pair's_order": {"agree": 1, "disagree": 0}}, "all methods": {"on_each_member's_sign": {"agree": 2, "disagree": 0}, "on_each_pair's_order": {"agree": 1, "disagree": 0}}, "HSE06-D3(BJ) against r²SCAN+rVV10": {"on_each_member's_sign": {"agree": 2, "disagree": 0}, "on_each_pair's_order": {"agree": 1, "disagree": 0}, "mean_difference": 0.275, "mean_absolute_difference_as_percent_of_the_mean_size": 9.3, "mean_absolute_difference_in_changes_between_members_as_percent_of_their_mean_size": 13.4}, "rev-vdW-DF2 against r²SCAN+rVV10": {"on_each_member's_sign": {"agree": 2, "disagree": 0}, "on_each_pair's_order": {"agree": 1, "disagree": 0}, "mean_difference": -0.545, "mean_absolute_difference_as_percent_of_the_mean_size": 18.4, "mean_absolute_difference_in_changes_between_members_as_percent_of_their_mean_size": 11.0}, "RPBE against r²SCAN+rVV10": {"on_each_member's_sign": {"agree": 2, "disagree": 0}, "on_each_pair's_order": {"agree": 1, "disagree": 0}, "mean_difference": -1.49, "mean_absolute_difference_as_percent_of_the_mean_size": 50.3, "mean_absolute_difference_in_changes_between_members_as_percent_of_their_mean_size": 2.4}}}]}